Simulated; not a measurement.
{"property": "core-level binding energies and their shifts (XPS)", "surface": "bare monoclinic HfO₂(-111)", "species": "AlMe3 (trimethylaluminium), adsorbed whole. Its Al is bonded to 1 O of the surface; 1 of its C is bonded to 1 Hf of the surface.", "structure_from": "r²SCAN+rVV10 in our DFT code relaxed it, after a search with a learned potential. It's the lowest structure found in which the adsorbate stays whole, and its reactions, which may lead lower, weren't searched for. In that functional it lies at -2.38 eV from the clean slab and the free adsorbate.", "series": ["Core levels after adsorption of the methylaluminium chlorides on bare monoclinic HfO₂(-111), changing the number of Cl", "Core levels after adsorption of compounds of Al on bare monoclinic HfO₂(-111), changing the ligands", "Core levels after adsorption of the compounds MMe3 on bare monoclinic HfO₂(-111), changing the central atom M", "Core levels after adsorption of AlMe3 on bare oxides, changing the oxide", "Core levels after adsorption of AlMe3 on bare HfO₂, changing its form and face", "Core levels after adsorption of AlMe3 on monoclinic HfO₂(-111), changing how the surface is ended"], "slab": "The slab was cut from the bulk crystal, with 3 trilayers, of which the lowest is held. Its back is bare and relaxed. Here its cell has 72 O, 36 Hf, Al, 3 C and 9 H in all, on 1.31 nm², which makes 0.76 of the added species per nm².", "definition": "A binding energy is the energy that takes one electron out of that atom's core shell, with the other electrons relaxed and the nuclei held, as in the main line of an X-ray photoelectron spectrum (XPS). It counts from the clean face's vacuum level, with the substrate's own lines held where they are on the clean face, as spectra are aligned in practice. A measured spectrum counts from the sample's Fermi level, and so lies several eV lower, so it's the distances between the lines here, the substrate's included, that compare with one. A shift is this line less the other, so that a positive one is a higher binding energy. Its initial-state part is the change in the depth of the shell's Kohn–Sham level without a hole, and its final-state part is the rest, which is negative where the hole is better screened. Satellites, multiplets and vibrations are left out.", "method": "Plane-wave PAW DFT in VASP 6.6.1, in r²SCAN, HSE06 and PBEsol, all on that one structure, with a cutoff of 450 eV, real-space projectors, Gaussian smearing of 0.05 eV, the Γ point, and the Coulomb kernel cut off across the vacuum. The PAW files are O, Hf_sv_GW, Al_GW, C and H. Each energy is the difference of two self-consistent total energies, with and without the hole (ΔSCF). The hole is spherical and has no spin, and the rest of the core is frozen. The runs have no spin. The electron leaves the slab. Our own classical correction turns the thin slab, with a hole in every cell, into a thick solid with one hole. It treats the hole as a charge in a layered dielectric (after Komsa and Pasquarello, Phys. Rev. Lett. 110, 095505, 2013), whose permittivity is the slab's own answer to a field in r²SCAN. With a hole the bands' fillings are held, with few or no empty bands, so VASP's warnings of too few bands and of their order are expected. The energy is minimised until a step gains under 3 meV, or for at most 16 steps (twice, if those still gain over 30), in PBEsol from the ground state's orbitals, and then in each other functional from the last one's. That aims at the state which grows out of the ground state, though where the hole pulls an empty level down, electrons can drift into it. Charges are Bader's, from critic2, and count the hole's own. They're only a rough guide to a shift, since a hole makes its atom's basin swell, and the border between two atoms of one element moves easily. So a species' gain of Bader electrons overstates what the hole draws from the slab, most of all where its atom is bonded to the surface. A bond here is a distance within about 0.4 Å of the sum of two covalent radii.", "scale": "The calculation gives only differences, so each functional is made to match one measured line of each element, which no shift depends on: Al 2p3/2 at 72.7 eV from the Fermi level in aluminium (as given by Preobrajenski et al., 2021), with HSE06 made to match r²SCAN on AlCl3 gas instead; C 1s at 290.84 eV in CH4 gas (as given by Wang and Chong, 2025); Hf 4f7/2 at 14.2 eV from the Fermi level in hafnium (as given by the X-Ray Data Booklet), with HSE06 made to match r²SCAN on HfCl4 gas instead; O 1s at 539.9 eV in H2O gas (as given by Ozaki et al., 2016). ", "known_errors": "Our lab check was on OH, water and small molecules on oxides, half of them on TiO₂. r²SCAN missed 14 measured shifts between two lines of one element in one sample by 0.30 eV on average, or 11% of their mean size (HSE06 by 0.31 eV and PBEsol by 0.29 eV), and by 1.1 at most, and had the right sign in 14 of the 14 of 0.2 eV or more. It missed 4 distances between lines of unlike elements by 0.34 eV on average, or 0.16% (HSE06 by 0.26 eV and PBEsol by 0.53 eV), and by 0.5 at most. That met our own marks. It had no case like this one, with such a species on this sort of substrate, so these values' errors may be larger. A transition metal's own line in a compound is less sure: r²SCAN missed 6 measured shifts of Ti, Cr, Fe and Co between gases by 0.45 eV on average, or 18% (HSE06 by 0.30 eV). The scale of Al and Hf is set in a metallic crystal, and carries over to other materials less well. On such scales r²SCAN's binding energies of gases were off from measurements by -0.1 to +0.1 eV for Sn, -1.2 to -0.3 eV for Ti, -1.1 to -0.3 eV for Cr, +0.3 to +0.4 eV for Fe and +0.2 to +0.9 eV for Co (at most 0.3%), and no other element was tested. A distance between such a line and another element's has that error too, and shifts between like compounds should be surer. On the molecules by which we chose the PAW files, r²SCAN's shifts differed on average from those of all-electron PySCF, whose whole core relaxes, by 0.15 eV for Al (6%; 6 molecules; 0.09 eV in the final-state part alone), 0.05 eV for C (1%; 10 molecules; 0.03 eV in the final-state part alone), 0.04 eV for Hf (2%; 3 molecules; 0.25 eV in the final-state part alone) and 0.03 eV for O (2%; 8 molecules; 0.05 eV in the final-state part alone). In tests on a few insulators and semiconductors, a line moved by 0.03 eV on average and 0.16 at most with the holes twice as far apart, at the same coverage (21 holes, in PBEsol); by 0.03 eV on average and 0.10 at most with a thicker slab (9 holes, in PBEsol); by 0.01 eV on average and 0.08 at most with a finer k-mesh (15 holes, in PBEsol); by 0.03 eV on average and 0.13 at most with a cutoff of 600 eV and exact projectors (9 holes, in r²SCAN). Between our thin slabs of one compound, the distance of the substrate's own lines from each other varies by up to about 0.4 eV (0.7 in SrTiO₃). No shift of a surface species from a free molecule was checked against measurements, and such a one also has the error of the face's vacuum level. The lines are for this coverage, and include the field of the species in the other cells. In three PBEsol tests outside metals, a quarter of the coverage moved a line by 0.14 to 0.37 eV, or 14 to 27% of the species' change to the vacuum level. A line also depends on its structure: bonds 0.02 Å shorter moved one molecule's Hf 4f by 0.22 eV.", "substrate": {"about": "Its own lines are of a hole on one atom near the clean slab's middle, which is only 4 Å under its outermost atoms, moved by their initial-state shifts to the mean of that element's atoms there.", "binding_energy_eV": {"Hf 4f7/2": {"r²SCAN": 21.57, "HSE06": 21.54, "PBEsol": 21.24}, "O 1s": {"r²SCAN": 535.48, "HSE06": 535.48, "PBEsol": 535.65}}, "standard_deviation_of_those_atoms'_levels_in_r²SCAN_eV": {"Hf": 0.1, "O": 0.33}, "electronic_permittivity_in_the_slab's_middle_in_r²SCAN": 4.5, "change_of_the_vacuum_level_from_the_clean_face's_in_r²SCAN_eV": 0.25}, "lines": [{"line": "Al 2p3/2", "atom": "Al1", "which_is": "Al in AlMe3, bonded to 3 C, and to O of the surface", "atoms_like_it_with_itself": 1, "bond_lengths_ang": {"C": [1.96, 1.99, 2.1], "surface O": [1.79]}, "height_over_the_clean_face's_outermost_heavy_atom_ang": 1.7, "binding_energy_eV": {"r²SCAN": 77.51, "HSE06": 77.44, "PBEsol": 77.43}, "shifts": [{"from": "free AlMe3's Al bonded to 3 C", "eV": {"r²SCAN": -1.83, "HSE06": -1.86, "PBEsol": -1.89}, "initial-state_part_in_r²SCAN_eV": -0.44, "final-state_part_in_r²SCAN_eV": -1.39}], "in_r²SCAN": {"bader_charge_without_and_with_the_hole_e": [2.34, 2.48], "species'_gain_of_bader_electrons_with_the_hole": 0.21, "correction_for_the_hole's_images_already_included_eV": 2.67}}, {"line": "C 1s", "atom": "C2", "which_is": "C in AlMe3, bonded to 3 H and Al, and to Hf of the surface", "atoms_like_it_with_itself": 1, "bond_lengths_ang": {"H": [1.09, 1.1, 1.1], "Al": [2.1], "surface Hf": [2.52]}, "height_over_the_clean_face's_outermost_heavy_atom_ang": 1.6, "binding_energy_eV": {"r²SCAN": 288.63, "HSE06": 288.66, "PBEsol": 288.71}, "shifts": [{"from": "free AlMe3's C bonded to 3 H and Al", "eV": {"r²SCAN": -0.83, "HSE06": -0.82, "PBEsol": -0.84}, "initial-state_part_in_r²SCAN_eV": 0.61, "final-state_part_in_r²SCAN_eV": -1.44}], "in_r²SCAN": {"bader_charge_without_and_with_the_hole_e": [-0.67, -1.37], "species'_gain_of_bader_electrons_with_the_hole": 0.18, "correction_for_the_hole's_images_already_included_eV": 2.63}}, {"line": "C 1s", "atom": "C3", "which_is": "C in AlMe3, bonded to 3 H and Al", "atoms_like_it_with_itself": 1, "bond_lengths_ang": {"H": [1.09, 1.1, 1.1], "Al": [1.96]}, "height_over_the_clean_face's_outermost_heavy_atom_ang": 3.0, "binding_energy_eV": {"r²SCAN": 288.0, "HSE06": 288.03, "PBEsol": 288.11}, "shifts": [{"from": "free AlMe3's C bonded to 3 H and Al", "eV": {"r²SCAN": -1.45, "HSE06": -1.45, "PBEsol": -1.44}, "initial-state_part_in_r²SCAN_eV": -0.53, "final-state_part_in_r²SCAN_eV": -0.92}], "in_r²SCAN": {"bader_charge_without_and_with_the_hole_e": [-0.67, -1.34], "species'_gain_of_bader_electrons_with_the_hole": 0.1, "correction_for_the_hole's_images_already_included_eV": 2.89}}, {"line": "C 1s", "atom": "C4", "which_is": "C in AlMe3, bonded to 3 H and Al", "atoms_like_it_with_itself": 1, "bond_lengths_ang": {"H": [1.1, 1.1, 1.1], "Al": [1.99]}, "height_over_the_clean_face's_outermost_heavy_atom_ang": 1.8, "binding_energy_eV": {"r²SCAN": 288.27, "HSE06": 288.31, "PBEsol": 288.34}, "shifts": [{"from": "free AlMe3's C bonded to 3 H and Al", "eV": {"r²SCAN": -1.18, "HSE06": -1.17, "PBEsol": -1.21}, "initial-state_part_in_r²SCAN_eV": 0.08, "final-state_part_in_r²SCAN_eV": -1.26}], "in_r²SCAN": {"bader_charge_without_and_with_the_hole_e": [-0.64, -1.32], "species'_gain_of_bader_electrons_with_the_hole": 0.12, "correction_for_the_hole's_images_already_included_eV": 2.67}}, {"line": "Hf 4f7/2", "atom": "Hf5", "which_is": "surface Hf bonded to 6 O, and to C of the species", "atoms_like_it_with_itself": 1, "bond_lengths_ang": {"O": [2.08, 2.1, 2.12, 2.2, 2.21, 2.26], "species C": [2.52]}, "height_over_the_clean_face's_outermost_heavy_atom_ang": -0.8, "binding_energy_eV": {"r²SCAN": 21.6, "HSE06": 21.58, "PBEsol": 21.25}, "shifts": [{"from": "the substrate's own line", "eV": {"r²SCAN": 0.03, "HSE06": 0.04, "PBEsol": 0.01}, "initial-state_part_in_r²SCAN_eV": 0.01, "final-state_part_in_r²SCAN_eV": 0.02}], "in_r²SCAN": {"bader_charge_without_and_with_the_hole_e": [2.63, 2.73], "correction_for_the_hole's_images_already_included_eV": 2.33}}, {"line": "O 1s", "atom": "O6", "which_is": "surface O bonded to 2 Hf, and to Al of the species", "atoms_like_it_with_itself": 1, "bond_lengths_ang": {"Hf": [2.03, 2.12], "species Al": [1.79]}, "height_over_the_clean_face's_outermost_heavy_atom_ang": 0.0, "binding_energy_eV": {"r²SCAN": 535.12, "HSE06": 535.08, "PBEsol": 535.27}, "shifts": [{"from": "the substrate's own line", "eV": {"r²SCAN": -0.36, "HSE06": -0.4, "PBEsol": -0.39}, "initial-state_part_in_r²SCAN_eV": -0.79, "final-state_part_in_r²SCAN_eV": 0.43}], "in_r²SCAN": {"bader_charge_without_and_with_the_hole_e": [-1.42, -0.85], "correction_for_the_hole's_images_already_included_eV": 2.4}}], "agreement_of_the_functionals": {"shifts_whose_sign_they_agree_on": 5, "shifts_whose_sign_they_disagree_on": 0, "other_shifts_within_0.1_eV_of_zero_in_one_or_more": 1, "their_mean_span": "0.03 eV, or 3% of the shifts' mean size"}, "clean_face's_top_atoms'_binding_energies_in_r²SCAN_eV": ["O bonded to 2 Hf, 0.0 Å deep: 534.35", "Hf bonded to 6 O, 1.4 Å deep: 21.67", "O bonded to 3 Hf, 0.5 Å deep: 535.17", "Hf bonded to 7 O, 1.4 Å deep: 21.33", "O bonded to 4 Hf, 2.2 Å deep: 535.37", "O bonded to 3 Hf, 1.0 Å deep: 535.04", "O bonded to 3 Hf, 2.5 Å deep: 535.28"], "structure": {"about": "In Å, with z along the outward normal. The atoms with lines are numbered, and the rest of the species and the slab's nearest atoms follow.", "cell_ang": [[11.87, 0.0, 0.0], [-4.945, 11.033, 0.0], [0.0, 0.0, 23.0]], "atoms": ["Al1 0.00 0.00 0.00", "C2 -1.66 1.29 -0.04", "C3 1.19 0.70 1.39", "C4 -0.61 -1.89 0.18", "Hf5 -1.05 1.33 -2.48", "O6 0.63 0.34 -1.64", "H 0.76 0.65 2.39", "H 1.46 1.75 1.21", "H 2.13 0.14 1.43", "H -0.74 -2.19 1.22", "H 0.10 -2.61 -0.24", "H -1.60 -2.07 -0.27", "H -1.91 0.72 0.87", "H -1.45 2.30 0.31", "H -2.64 1.33 -0.53", "Hf 1.67 -0.45 -3.19", "O -0.04 0.52 -4.11", "O 0.31 2.94 -2.56", "O -2.82 1.40 -3.79", "O -2.13 3.23 -2.16", "O -2.16 -0.62 -2.31", "Hf -1.58 -2.64 -2.79", "O 0.44 -2.07 -2.87", "O -0.34 -4.40 -2.60", "O 3.48 -0.51 -2.13", "O 2.64 1.49 -3.61", "O -2.78 -4.20 -2.11", "Hf -4.05 -0.19 -3.12", "Hf -0.92 4.74 -2.83", "O -5.17 1.60 -2.82", "Hf 1.55 -3.86 -3.12", "Hf -3.99 3.29 -3.11"]}, "run_times": ["the ground state of a slab in VASP, in PBEsol and then r²SCAN and then HSE06, with its answer to a field (121 atoms): 3,536 s on 16 vCPUs (AMD EPYC).", "a core hole of a slab in VASP, in PBEsol and then r²SCAN and then HSE06, 6 runs (121 atoms): 1,454 to 2,300 s each on 16 vCPUs (AMD EPYC, Intel Xeon)."]}